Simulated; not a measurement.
{"material": "amorphous GeO₂", "defect": "Ag in place of Ge", "method": "These results are calculated by density functional theory, in the hybrid HSE06 unless a key names another functional. The film is modelled by 6 periodic cells, with no surface, which were chosen from 11 for a low energy and a wide gap. First the learned potential PET-MAD-S 1.6 quenched them from the melt at about 60 K/ps, with springs to keep hot anions from pairing. r²SCAN then aged each by keeping whichever of over 100 local disturbances lowered it, and r²SCAN+rVV10 relaxed it to zero stress. Plain r²SCAN then relaxed its atoms once more. Each site is a random Ge atom of a cell. The film only relaxes about the defect, and isn't melted or annealed with it, so an impurity that was there during growth may be bonded otherwise. Our plane-wave PAW DFT code relaxed each charge at fixed volume and spin, first in r²SCAN (500 eV) from distorted starts and from the neighbouring charges' structures, and then in HSE06 (450 eV) from the best of those, at the k-point (¼, ¼, ¼), with Γ too for the band edges. Spin–orbit coupling and zero-point motion are left out. Charged cells have Kumagai and Oba's correction, and vertical levels that of Gake et al., both in our own code, with the film's dielectric constants from perturbation theory in r²SCAN, at Γ in one to three of its cells.", "known_error": "In our tests, mostly on vacancies, H and main-group guests in oxides and nitrides, a site's thermodynamic level in HSE06 moved by 0.05 eV in VASP at the same structures (root mean square), by 0.2 in a cell four times as large, and by 0.2 with 60% more starts, which moved a mean of six sites by 0.1. Most hardly moved, and a few by 1 eV or more. Those starts moved HSE06's vertical levels by 0.4 eV, and formation energies in both HSE06 and r²SCAN by 0.2, apart from two sites in Si₃N₄. Where we compared them, HSE06's gaps of such cells lay from about 1.5 eV under measured ones (SiO₂ and AlN) to about 1 over (Nb₂O₅), so whether a level near an edge is in a real film's gap isn't settled.", "check_against_measurements": "In HSE06, eleven vertical levels in amorphous oxides were 0.9 eV from measured absorption, photoemission and detrapping energies (root mean square), which misses our bar of 0.6, though an absorption also has the attraction that these leave out. The error in a change was 1.2 eV, against 2.1 for predicting none. HSE06's thermodynamic levels in two silicate glasses failed against redox potentials in melts: under 80% of pairs were in order, and changes were worse than predicting none. A melt compensates each charge and these cells don't, and the errors follow the defect's charge, by about 1 eV for each unit.", "definitions": "A level is the Fermi level at which two relaxed charges are equal in energy, whatever barrier lies between them. A vertical level keeps the atoms of its first charge, and has no attraction between electron and hole. Each method's edges are its own highest filled and lowest empty levels of the same cell with nothing added. They can be tail states, and they and the film's own traps can lie on the miscoordinated atoms that a fast quench leaves. U is the level at which a charge gains an electron less that at which it loses one. It is given only at sites where every carrier is on or beside the defect, and the spin on the Ag changes in both steps with no bond between anions made or broken, so its mean needn't be the difference of the mean levels. A carrier counts as spread if under about half of it lies in a sphere of 15 atoms' volume. So small a cell can't hold a shallow, hydrogen-like state. A state with no unpaired electron is spin-restricted. Each method has its own state of each charge, which is the lowest that it found, except that one with a spread carrier has to be 0.7 eV lower to count, and one with a carrier trapped elsewhere 0.5 eV. Charges that weren't tried can be lower, as the film itself can trap further carriers. A bond is any contact within 0.45 Å of the covalent radii's sum that no third atom bridges at over 80°. Formation energies have the Fermi level at the method's own valence edge, and exchange atoms with fcc Ag and Ge. They leave out what the glass itself gained, where undoing the defect shows a gain. If the Ag held all the change, its formal valence would be the charge plus 4. An atom's spin or share is that in its Voronoi cell.", "charges_tried": ["0", "−1", "−2"], "charges_left_out_as_too_large_for_the_cell": ["−3"], "site": "2 of 6", "place_angstrom": [5.05, 0.28, 8.36], "bonds_of_the_Ge_that_was_there_in_r2scan": "O at 1.73, O at 1.74, O at 1.74, O at 1.75 Å", "the_host_cells_atoms_by_number_of_bonds_in_r2scan": {"Ge": {"4": 36}, "O": {"2": 72}}, "structure_before_relaxing_made_from_the_r2scan_host": {"lattice_angstrom": [[11.994, -0.055, -0.457], [-0.064, 13.009, -0.021], [-0.457, 0.013, 11.754]], "positions_angstrom": {"Ge1": [7.3, 2.34, 7.74], "Ge2": [1.09, 11.44, 0.11], "Ge3": [5.47, 3.15, 1.85], "Ge4": [3.83, 7.28, 7.82], "Ge5": [9.53, 8.63, 2.75], "Ge6": [8.11, 8.25, 7.25], "Ge7": [3.83, 7.45, 4.79], "Ge8": [6.72, 4.62, 4.1], "Ge9": [0.98, 6.2, 7.11], "Ge10": [3.81, 0.71, 3.23], "Ge11": [1.48, 1.6, 10.77], "Ge12": [1.47, 12.85, 5.11], "Ge13": [7.43, 9.04, 10.18], "Ge14": [3.12, 9.73, 11.31], "Ge15": [3.67, 4.79, 3.41], "Ge16": [11.74, 3.31, 0.39], "Ge17": [9.01, 2.86, 5.45], "Ge18": [10.55, 12.72, -0.31], "Ge19": [7.4, 6.18, 11.47], "Ge20": [8.37, 11.04, 0.94], "Ge21": [4.8, 7.33, 10.65], "Ge22": [1.98, 1.33, 7.74], "Ge23": [4.63, 1.23, 11.28], "Ge24": [10.37, 5.74, 1.64], "Ge25": [10.98, 8.35, 5.73], "Ge26": [3.99, 10.48, 8.29], "Ge27": [9.55, 2.2, 9.81], "Ge28": [11.16, 3.31, 3.51], "Ge29": [7.72, 5.34, 8.5], "Ge30": [1.89, 3.65, 5.6], "Ge31": [5.19, 11.58, 1.57], "Ge32": [1.78, 9.92, 6.02], "Ge33": [0.87, 13.34, 2.28], "Ge34": [10.55, 4.41, 7.74], "Ge35": [6.94, 7.78, 4.35], "O36": [7.86, 2.24, 9.4], "O37": [2.5, 1.13, 2.12], "O38": [5.7, 6.48, 11.89], "O39": [-1.41, 2.97, 9.07], "O40": [10.24, 8.97, 4.3], "O41": [6.8, 4.12, 2.42], "O42": [7.4, 3.29, 4.96], "O43": [4.49, 12.12, 3.08], "O44": [7.03, 4.07, 7.52], "O45": [4.67, 12.85, 0.51], "O46": [6.0, 2.44, 0.37], "O47": [1.86, 9.96, -0.32], "O48": [9.89, 4.22, 6.12], "O49": [8.22, 7.65, 10.91], "O50": [9.85, 2.27, 4.05], "O51": [0.22, 9.52, 6.7], "O52": [3.33, 0.41, 8.34], "O53": [7.82, 8.27, 2.91], "O54": [1.02, 1.81, 9.09], "O55": [7.39, 8.74, 5.74], "O56": [11.37, 11.22, -0.68], "O57": [2.59, 8.61, 5.21], "O58": [0.21, 3.27, 5.37], "O59": [2.58, 3.56, 4.01], "O60": [3.15, 2.06, 10.89], "O61": [9.46, 5.46, 8.6], "O62": [4.46, 10.11, 1.01], "O63": [5.26, 8.08, 3.99], "O64": [5.27, 11.62, 7.91], "O65": [11.98, 2.78, 2.06], "O66": [4.09, 4.27, 1.8], "O67": [0.99, 0.32, 6.7], "O68": [3.06, 6.42, 3.59], "O69": [5.6, 0.65, 9.97], "O70": [11.61, 5.08, 0.57], "O71": [0.65, 2.89, 11.63], "O72": [2.58, 10.77, 7.31], "O73": [4.51, 8.89, 7.85], "O74": [4.41, 6.71, 6.28], "O75": [2.59, 2.71, 6.87], "O76": [0.31, 13.44, 3.92], "O77": [5.04, 4.74, 4.51], "O78": [6.9, 11.31, 1.81], "O79": [9.74, 2.93, 11.39], "O80": [2.06, 7.32, 7.94], "O81": [3.62, 10.73, 9.97], "O82": [7.93, 9.41, 8.55], "O83": [9.83, 8.08, 7.01], "O84": [5.72, 8.79, 10.31], "O85": [9.55, 10.11, 1.82], "O86": [4.5, 6.4, 9.18], "O87": [2.08, 5.3, 6.12], "O88": [3.26, 7.99, 11.12], "O89": [7.21, 6.86, 7.81], "O90": [7.19, 5.08, 10.13], "O91": [11.65, 13.74, 0.64], "O92": [10.46, 4.89, 3.18], "O93": [1.53, 11.14, 4.8], "O94": [1.25, 11.67, 1.85], "O95": [-2.0, 0.58, 10.39], "O96": [11.81, 6.82, 5.54], "O97": [8.61, 1.74, 6.73], "O98": [5.07, 1.9, 3.04], "O99": [8.75, 5.49, 1.02], "O100": [12.15, 5.08, 7.77], "O101": [1.73, 12.87, -0.7], "O102": [9.11, 12.6, 0.67], "O103": [3.1, 0.61, 4.83], "O104": [7.48, 6.12, 4.56], "O105": [7.74, 10.5, 11.05], "O106": [5.89, 1.41, 7.34], "O107": [10.54, 7.45, 1.95], "Ag108": [5.05, 0.28, 8.36]}}, "gap_in_hse06_ev": 5.3, "gap_in_r2scan_ev": 4.03, "levels": [{"charges": "0/−1", "above_valence_edge_in_hse06_ev": 1.54, "below_conduction_edge_in_hse06_ev": 3.76, "above_valence_edge_in_r2scan_ev": 0.86, "notes_on_hse06": ["Here the spin changes on the atoms beside the Ag, and hardly on the Ag itself."]}, {"charges": "−1/−2", "above_valence_edge_in_hse06_ev": 4.75, "below_conduction_edge_in_hse06_ev": 0.56, "above_valence_edge_in_r2scan_ev": 3.97}], "vertical_levels": [{"from_charge": "0", "to_charge": "−1", "above_valence_edge_in_hse06_ev": 3.1, "below_conduction_edge_in_hse06_ev": 2.21}, {"from_charge": "−1", "to_charge": "0", "above_valence_edge_in_hse06_ev": 0.61, "below_conduction_edge_in_hse06_ev": 4.69}, {"from_charge": "−1", "to_charge": "−2", "above_valence_edge_in_hse06_ev": 6.08, "below_conduction_edge_in_hse06_ev": -0.78, "notes_on_hse06": ["Here it lies within the conduction band."]}, {"from_charge": "−2", "to_charge": "−1", "above_valence_edge_in_hse06_ev": 3.47, "below_conduction_edge_in_hse06_ev": 1.83}], "states_in_hse06": [{"charge": "0", "unpaired_electrons": 1, "carriers": "on or beside the defect", "lowest_of_the_charges_tried_at_fermi_levels": "below 1.54 eV", "formation_energy_in_r2scan_ev": 7.77, "bonds_of_the_added_Ag": "O at 1.89, O at 1.93, O at 1.96, O at 2.01 Å", "atoms_with_most_spin": [{"atom": "O64", "spin": 0.67, "from_the_added_atom_angstrom": 2.0, "bonds": "Ge at 1.80, Ag at 2.01 Å"}, {"atom": "O52", "spin": 0.34, "from_the_added_atom_angstrom": 2.0, "bonds": "Ge at 1.78, Ag at 1.96 Å"}], "other_minima": [{"uncorrected_energy_over_this_in_hse06_ev": 0.06, "unpaired_electrons": 1}], "unpaired_electrons_tried_in_either_method": [1, 3], "starts": {"HSE06": 3, "r²SCAN": 16}, "largest_force_ev_per_angstrom": 0.041, "relaxed_positions_of_atoms_that_moved_over_0.15_angstrom": {"Ge1": [7.48, 2.14, 7.85], "Ge3": [5.42, 3.38, 1.76], "Ge5": [9.36, 8.54, 2.59], "Ge6": [8.07, 8.07, 7.15], "Ge10": [3.84, 0.87, 3.11], "Ge12": [1.63, 12.83, 5.08], "Ge22": [1.9, 1.13, 7.82], "Ge23": [4.81, 1.58, 11.01], "Ge25": [10.86, 8.11, 5.58], "Ge26": [3.52, 10.46, 8.17], "Ge27": [9.75, 2.23, 9.85], "Ge29": [7.56, 5.17, 8.47], "Ge30": [1.93, 3.58, 5.74], "Ge31": [5.37, 11.86, 1.17], "Ge32": [1.54, 9.84, 5.93], "O36": [8.07, 2.22, 9.49], "O39": [-1.24, 3.02, 9.1], "O40": [9.83, 8.28, 4.22], "O41": [6.76, 4.28, 2.4], "O43": [4.72, 12.49, 2.64], "O44": [6.96, 3.8, 7.56], "O45": [5.56, 12.96, -0.18], "O46": [6.02, 2.78, 0.26], "O48": [9.9, 4.38, 6.19], "O49": [8.21, 7.48, 10.78], "O50": [9.9, 2.44, 4.06], "O51": [-0.17, 9.61, 6.03], "O52": [3.06, 0.0, 8.54], "O53": [7.63, 8.3, 2.73], "O59": [2.63, 3.54, 4.16], "O60": [3.14, 1.98, 11.23], "O61": [9.28, 5.28, 8.76], "O62": [4.29, 10.54, 0.85], "O64": [4.27, 11.75, 7.16], "O66": [4.01, 4.45, 1.83], "O68": [2.95, 6.38, 3.73], "O69": [5.3, 1.86, 9.36], "O72": [1.9, 10.3, 7.58], "O73": [4.38, 9.0, 7.79], "O75": [2.59, 2.44, 6.88], "O78": [6.9, 11.16, 1.58], "O82": [7.92, 9.22, 8.45], "O83": [9.8, 7.86, 6.94], "O87": [2.15, 5.11, 6.51], "O88": [3.34, 8.08, 11.24], "O89": [7.17, 6.64, 7.62], "O90": [6.92, 5.04, 10.07], "O92": [10.55, 5.01, 3.11], "O93": [1.9, 11.14, 4.86], "O95": [-1.76, 0.61, 10.4], "O96": [11.98, 6.78, 5.54], "O97": [8.85, 1.86, 6.76], "O98": [5.0, 2.15, 2.95], "O99": [8.81, 5.32, 0.85], "O100": [12.01, 5.32, 7.97], "O103": [3.22, 0.61, 4.72], "O105": [8.0, 10.34, 10.98], "O106": [6.66, 0.68, 7.41], "O107": [10.37, 7.47, 1.63], "Ag108": [4.96, 0.38, 8.18]}}, {"charge": "−1", "unpaired_electrons": 0, "carriers": "on or beside the defect", "lowest_of_the_charges_tried_at_fermi_levels": "above 1.54 eV and below 4.75 eV", "formation_energy_in_r2scan_ev": 8.63, "correction_included_in_hse06_ev": 0.21, "bonds_of_the_added_Ag": "O at 1.91, O at 1.94, O at 1.96, O at 1.97 Å", "unpaired_electrons_tried_in_either_method": [0, 2], "starts": {"HSE06": 2, "r²SCAN": 13}, "largest_force_ev_per_angstrom": 0.011, "relaxed_positions_of_atoms_that_moved_over_0.15_angstrom": {"Ge1": [7.44, 2.11, 7.9], "Ge3": [5.4, 3.36, 1.75], "Ge5": [9.41, 8.6, 2.62], "Ge6": [8.08, 7.99, 7.13], "Ge10": [3.86, 0.83, 3.12], "Ge12": [1.62, 12.8, 5.13], "Ge13": [7.56, 8.9, 10.08], "Ge14": [3.14, 9.87, 11.14], "Ge17": [9.05, 2.98, 5.54], "Ge20": [8.43, 10.99, 0.74], "Ge22": [1.99, 1.14, 7.89], "Ge23": [4.78, 1.64, 10.94], "Ge25": [10.91, 8.12, 5.58], "Ge26": [3.84, 10.52, 8.09], "Ge27": [9.74, 2.28, 9.88], "Ge29": [7.52, 5.15, 8.49], "Ge30": [1.92, 3.55, 5.77], "Ge31": [5.35, 11.9, 1.11], "Ge32": [1.62, 9.83, 6.07], "Ge34": [10.47, 4.55, 7.84], "O36": [8.05, 2.26, 9.53], "O39": [-1.24, 3.13, 9.18], "O40": [10.09, 8.72, 4.2], "O43": [4.8, 12.5, 2.64], "O44": [6.93, 3.79, 7.59], "O45": [5.55, 13.03, -0.2], "O46": [6.0, 2.8, 0.25], "O47": [1.86, 10.01, -0.6], "O48": [9.89, 4.39, 6.2], "O49": [8.25, 7.48, 10.85], "O50": [9.9, 2.41, 4.12], "O51": [-0.04, 9.49, 6.48], "O52": [3.12, 0.15, 8.74], "O53": [7.7, 8.29, 2.8], "O59": [2.61, 3.54, 4.18], "O60": [3.12, 2.06, 11.25], "O61": [9.24, 5.33, 8.77], "O62": [4.19, 10.64, 0.81], "O64": [4.77, 11.64, 7.18], "O66": [4.01, 4.45, 1.85], "O68": [2.94, 6.36, 3.75], "O69": [5.28, 1.9, 9.31], "O72": [2.17, 10.41, 7.6], "O75": [2.64, 2.43, 6.88], "O76": [0.43, 13.33, 3.96], "O78": [6.87, 11.11, 1.45], "O81": [3.85, 10.73, 9.82], "O82": [8.06, 9.14, 8.44], "O83": [9.77, 7.67, 6.81], "O87": [2.13, 5.09, 6.54], "O88": [3.37, 8.14, 11.25], "O89": [7.11, 6.62, 7.63], "O90": [6.9, 5.07, 10.1], "O91": [11.6, 13.67, 0.81], "O93": [1.71, 11.09, 4.88], "O95": [-1.73, 0.67, 10.41], "O96": [11.98, 6.75, 5.42], "O97": [8.88, 1.9, 6.86], "O98": [4.97, 2.16, 2.97], "O99": [8.78, 5.34, 0.9], "O100": [11.96, 5.43, 7.95], "O102": [9.08, 12.58, 0.48], "O103": [3.24, 0.51, 4.73], "O105": [8.02, 10.35, 10.88], "O106": [6.69, 0.65, 7.41], "O107": [10.39, 7.46, 1.74], "Ag108": [4.96, 0.33, 8.16]}}, {"charge": "−2", "unpaired_electrons": 1, "carriers": "on or beside the defect", "lowest_of_the_charges_tried_at_fermi_levels": "above 4.75 eV", "formation_energy_in_r2scan_ev": 12.6, "correction_included_in_hse06_ev": 0.91, "bonds_of_the_added_Ag": "O at 2.00, O at 2.06, O at 2.10, O at 2.19 Å", "atoms_with_most_spin": [{"atom": "Ag108", "spin": 0.5}, {"atom": "O64", "spin": 0.15, "from_the_added_atom_angstrom": 2.1, "bonds": "Ge at 1.68, Ag at 2.10 Å"}, {"atom": "O106", "spin": 0.15, "from_the_added_atom_angstrom": 2.0, "bonds": "Ge at 1.70, Ag at 2.00 Å"}], "unpaired_electrons_tried_in_either_method": [1], "starts": {"HSE06": 1, "r²SCAN": 12}, "largest_force_ev_per_angstrom": 0.042, "relaxed_positions_of_atoms_that_moved_over_0.15_angstrom": {"Ge1": [7.22, 2.22, 8.05], "Ge2": [1.14, 11.45, -0.04], "Ge3": [5.43, 3.39, 1.77], "Ge5": [9.41, 8.58, 2.62], "Ge6": [8.09, 8.06, 7.13], "Ge10": [3.87, 0.85, 3.11], "Ge13": [7.59, 8.94, 10.09], "Ge14": [3.21, 9.95, 11.06], "Ge17": [9.04, 3.0, 5.69], "Ge20": [8.45, 11.01, 0.73], "Ge22": [1.94, 1.14, 7.85], "Ge23": [4.88, 1.72, 10.86], "Ge25": [10.92, 8.17, 5.57], "Ge26": [3.9, 10.51, 8.02], "Ge27": [9.68, 2.33, 9.87], "Ge29": [7.47, 5.26, 8.5], "Ge30": [1.9, 3.55, 5.75], "Ge31": [5.39, 11.98, 1.08], "Ge32": [1.64, 9.85, 6.11], "Ge33": [0.94, 13.18, 2.23], "Ge34": [10.44, 4.6, 7.88], "O36": [7.98, 2.41, 9.64], "O38": [5.72, 6.63, 12.0], "O39": [-1.2, 3.3, 9.36], "O40": [10.09, 8.78, 4.19], "O43": [4.82, 12.53, 2.62], "O44": [6.8, 3.93, 7.65], "O45": [5.62, 13.14, -0.2], "O46": [6.03, 2.87, 0.25], "O47": [1.92, 10.09, -0.73], "O48": [9.94, 4.44, 6.21], "O50": [9.85, 2.35, 4.27], "O51": [-0.04, 9.53, 6.48], "O52": [3.03, 0.1, 8.64], "O53": [7.7, 8.27, 2.81], "O60": [3.2, 2.13, 11.1], "O61": [9.19, 5.43, 8.75], "O62": [4.23, 10.73, 0.74], "O64": [4.78, 11.46, 6.95], "O66": [4.05, 4.49, 1.86], "O68": [2.97, 6.38, 3.75], "O69": [5.46, 1.95, 9.27], "O71": [0.73, 2.89, 11.75], "O72": [2.18, 10.34, 7.66], "O75": [2.62, 2.44, 6.85], "O76": [0.42, 13.27, 3.88], "O78": [6.89, 11.17, 1.45], "O79": [9.84, 2.85, 11.54], "O81": [3.98, 10.77, 9.76], "O82": [8.13, 9.19, 8.46], "O83": [9.77, 7.71, 6.8], "O84": [5.88, 8.74, 10.22], "O86": [4.37, 6.45, 9.3], "O87": [2.08, 5.1, 6.51], "O88": [3.41, 8.23, 11.23], "O89": [7.07, 6.74, 7.65], "O90": [6.87, 5.23, 10.12], "O93": [1.74, 11.1, 4.92], "O94": [1.28, 11.53, 1.72], "O95": [-1.82, 0.71, 10.35], "O96": [11.97, 6.79, 5.4], "O97": [8.89, 2.17, 7.18], "O98": [4.97, 2.19, 2.98], "O99": [8.78, 5.35, 0.9], "O100": [11.92, 5.51, 7.96], "O102": [9.16, 12.59, 0.51], "O103": [3.21, 0.54, 4.7], "O105": [8.0, 10.43, 10.86], "O106": [6.68, 0.91, 7.11], "O107": [10.41, 7.4, 1.82], "Ag108": [4.92, 0.35, 7.87]}}]}